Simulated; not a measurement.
{"formula": "KN3", "space_group": "I4/mcm", "property": "relaxed structure and formation energy", "method": {"name": "r²SCAN", "program": "dft", "known_error": "On compounds other than oxides and halides in our tests, it missed measured formation enthalpies by 0.06 eV per atom and volumes by 1.6% on average. Its competing phases and elements may have used one too. Put on one zero, their energies agreed within 0.13 meV per atom in nine of ten, but about one magnetic run in fifty ended in another state."}, "notes": ["A learned potential took the relaxation's first steps, and DFT finished it. No distortion of lower symmetry was looked for, except any that an order of spins or orbitals brings, so the crystal may be unstable against one.", "The hull is built from a list of measured and predicted phases of these elements, in the same method. Most of those were relaxed by a learned potential and then loosely by DFT, which in a few left the potential's cell as it was.", "A label such as N1 counts that element's sites, in the structure's order.", "The formation energy is relative to bcc K and N₂ molecules.", "r²SCAN makes azides too stable beside N₂. In our tests without dispersion, 11 metal azides all came out below their measured formation enthalpies (Gray and Waddington, 1956, Proc. R. Soc. Lond. A 235, 106), by 0.5 to 1.1 eV for each N₃ group. So an azide can seem stable though the real one would release energy by giving off N₂.", "The gap in r²SCAN is typically 20 to 30% too narrow, by our tests."], "values": {"formation_energy_eV_per_atom": -0.191, "energy_above_hull_meV_per_atom": 0, "cohesive_energy_eV_per_atom": 4.0, "band_gap_eV": 4.67, "gap_is_direct": true, "least_direct_gap_eV": 4.67, "density_g_per_cm3": 2.06, "volume_Å3_per_atom": 16.32, "magnetic_order": "none", "dimensions_of_bonding": 3, "is_polar": false, "nearest_neighbours_Å": {"N–N": 1.18, "K–N": 2.95}, "neighbours": {"K": "8 N at 2.95 Å [KN₈ square antiprism; 8 more N at 3.52 Å]", "N1": "2 N at 1.18 Å (180° apart)", "N2": "1 N at 1.18 Å and 4 K at 2.95 Å"}, "shortest_distances_of_other_pairs_Å": {"K–K": 3.51}, "lowest_mixture_of_other_formulas": [{"formula": "KN2", "space_group": "C2/m", "share_of_atoms": 0.75, "formation_energy_eV_per_atom": -0.21, "structure_is_from": "Alexandria"}, {"formula": "N2", "space_group": "Pa-3", "share_of_atoms": 0.25, "formation_energy_eV_per_atom": -0.016, "structure_is_from": "the Materials Project"}], "energy_above_that_mixture_meV_per_atom": -30}, "measured": ["Measured at an unlisted temperature: a = 6.094 Å and c = 7.056 Å (Frevel, Journal of the American Chemical Society, 1936; COD 1010391). Cells that old were often given in kX units, and so may be 0.2% too short. The relaxed volume is 0.3% smaller. In the measured cell, the relaxed fractional coordinates put every atom within 0.03 Å of its measured place.", "The measured bulk modulus is 18.6 GPa, at room temperature, by x-ray diffraction under pressure, on a powder (Ji et al., Journal of Physics and Chemistry of Solids, 2011).", "The measured melting point is 618 K (quoted by Ramesh Babu and Vaitheeswaran, arXiv:1311.0979, 2013).", "The measured standard entropy is 26 J/(K·mol of atoms), at 298 K (quoted on the web site sciencemadness.org).", "The measured static permittivity is 5.6 ± 0.5, along c, by a capacitance bridge, on a single crystal (Garrett and Kemmey, Technical Report ARLCD-TR-80023, 1980).", "The measured elastic constants are C₁₃ = 11.7 GPa, C₃₃ = 32.3 GPa and C₄₄ = 8.8 GPa, by ultrasonic measurements (quoted by Ramesh Babu and Vaitheeswaran, arXiv:1311.0979, 2013).", "Measured: density 2.04 g/cm³ (body-centred tetragonal).", "Measured: density 2.04 g/cm³ (293 K).", "Measured: formation enthalpy -0.33 kcal/mol.", "Measured: volume 16.62 Å³/atom (diffraction)."], "structure": {"cell": {"a": 6.101, "c": 7.018}, "sites": [["K", "4a", 0, 0, 0.25], ["N", "4d", 0, 0.5, 0], ["N", "8h", 0.1363, 0.6363, 0]], "relaxed_in": "r²SCAN", "before_relaxation": {"source": "a measured one from the Crystallography Open Database", "space_group": "I4/mcm", "cell": {"a": 6.094, "c": 7.056}, "sites": [["K", "4a", 0, 0, 0.25], ["N", "4d", 0, 0.5, 0], ["N", "8h", 0.133, 0.633, 0]]}}, "notes_on_the_results": {"notes": ["Another structure of this formula, one built by analogy with a form of NaN₃, in space group R-3m, lies 24 meV per atom above the crystal.", "The relaxed crystal is itself among the listed phases, one from the Materials Project, and the Materials Project or the COD lists a sample in its space group.", "No moments survive from a start with parallel spins.", "The band gap is direct, at the zone-boundary point k = (0, 0, 1). Here k is in the reciprocal axes of the conventional cell."]}, "run_times": {"relaxation_and_ground_state": ["r²SCAN single point, 2 runs (8 atoms): 3 s (4×4×4 k-mesh, spin-polarised) and 6 s (7×7×7 k-mesh) on 4 vCPUs (Intel Xeon).", "r²SCAN relaxation (8 atoms, 4×4×4 k-mesh, 5 steps): 10 s on 4 vCPUs (Intel Xeon Platinum 8259CL).", "r²SCAN single point with band energies, 2 runs (8 atoms, 4×4×4 k-mesh): 5 s (bands at 13 k-points) and 8 s (bands at 57 k-points) on 4 vCPUs (Intel Xeon Platinum 8488C).", "Together these used 2.1 vCPU-minutes."]}}